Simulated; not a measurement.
{"formula": "Y3Ga5O12", "space_group": "Ia-3d", "property": "relaxed structure and ground state", "method": {"name": "r²SCANh", "program": "dft", "in_general": "The crystal is relaxed with density functional theory in a plane-wave PAW code, using r²SCANh, a hybrid of r²SCAN with a tenth of exact exchange, with spin. DFT starts from a learned potential's guess (PET-MAD or PET-OMat) where that lies near the starting structure, and from the starting structure too where the guess goes far. A few collinear magnetic orders are tried wherever a moment survives, and the relaxation keeps the starting symmetry unless such an order lowers it. All this is at 0 K, for perfectly ordered crystals, without zero-point energy, spin–orbit coupling, a Hubbard U or long-range dispersion forces. Here r²SCAN relaxes each crystal first and searches its magnetic orders. r²SCANh then relaxes it again on a coarser k-mesh, and its energy is corrected to the usual mesh by the change that r²SCAN shows between the two. That leaves an error of about 2 meV per atom in an insulator, and up to 20 in a metal. Where both functionals give a crystal no moments and a gap of over 0.15 eV, and r²SCAN shows that the coarser mesh displaces its structure, that is corrected in the same way."}, "structure": {"cell": {"a": 12.251}, "sites": [["Y", "24c", 0.125, 0, 0.25], ["Ga", "16a", 0, 0, 0], ["Ga", "24d", 0.375, 0, 0.25], ["O", "96h", 0.0277, 0.0551, 0.6499]], "relaxed_in": "r²SCANh", "starting_structure": "a measured one from the Crystallography Open Database", "before_relaxation": {"space_group": "Ia-3d", "cell": {"a": 12.273}, "sites": [["Y", "24c", 0.125, 0, 0.25], ["Ga", "16a", 0, 0, 0], ["Ga", "24d", 0.375, 0, 0.25], ["O", "96h", 0.0274, 0.0546, 0.6493]]}}, "values": {"volume_Å3_per_atom": 11.49, "density_g_per_cm3": 5.83, "formation_energy_eV_per_atom": -2.847, "band_gap_eV": 5.22, "least_direct_gap_eV": 5.22, "magnetic_order": "none"}, "measured": ["Measured at an unlisted temperature: a = 12.273 Å (Nakatsuka et al., Acta Crystallographica B, 1995; COD 2101373). The relaxed volume is 0.5% smaller. In the measured cell, the relaxed fractional coordinates put every atom within 0.01 Å of its measured place."], "notes_on_the_results": {"notes": ["Relaxed Y₃Ga₅O₁₂: space group Ia-3d, 80 atoms in the primitive cell, 11.49 Å³ per atom, 5.83 g/cm³", "Neighbours: Y has 8 O (4 at 2.34 and 4 at 2.43 Å). Ga1 has 6 O at 1.99 Å [GaO₆ octahedron, angles 84 to 96°]. Ga2 has 4 O at 1.84 Å [GaO₄ tetrahedron, angles 99 to 115°]. O has 2 Ga at 1.84 and 1.99 Å (127° apart) and 2 Y at 2.34 and 2.43 Å. The shortest Y–Ga distance is 3.06 Å, Ga–Ga 3.42 Å and Y–Y 3.75 Å.", "Formation energy: −2.847 eV per atom, from hcp Y (space group P6_3/mmc, ferromagnetic in the lowest state that our search found in r²SCANh, unlike the real metal; the moments lower it by about 75 meV per atom), α-Ga (space group Cmce) and O₂ molecules.", "Magnetism: no moments.", "r²SCAN had relaxed the crystal to 11.58 Å³ per atom.", "Band gap (r²SCANh): 5.22 eV, direct, at Γ. On this structure r²SCAN's gap is 4.34 eV, and direct."]}, "run_times": {"this_calculation": ["The learned potential PET-MAD, first guess at the structure, which DFT may not use (80 atoms): 13 s on 4 vCPUs (AMD EPYC).", "r²SCAN single point, 2 runs (80 atoms): 3 s (4×4×4 k-mesh) and 6 s (3×3×3 k-mesh, spin-polarised) on one H100 GPU.", "r²SCAN single point (80 atoms, 4×4×4 k-mesh): 25 s on 16 vCPUs (AMD EPYC).", "r²SCAN single point (80 atoms, 2×2×2 k-mesh): 26 s on 4 vCPUs (AMD EPYC).", "r²SCAN relaxation (80 atoms, 3×3×3 k-mesh, 4 steps): 7 s on one H100 GPU.", "r²SCANh relaxation (80 atoms, 2×2×2 k-mesh, 4 steps): 8.2 min on 32 vCPUs (AMD EPYC).", "r²SCAN single point with band energies, 2 runs (80 atoms, 3×3×3 k-mesh): 14 s (bands at 2 k-points) and 26 s (bands at 8 k-points) on 16 vCPUs (AMD EPYC).", "r²SCANh single point (80 atoms, 2×2×2 k-mesh): 3.0 min on 32 vCPUs (AMD EPYC).", "Together these used 6.3 vCPU-hours and 16 s of an H100."]}}